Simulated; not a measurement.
{"material": "perovskite SrTiO₃ with 1 Sr vacancy and 1 O vacancy in 8 formula units, in the lowest arrangement found, stress-free", "wanted": "its permittivity, soft modes and gap, as a capacitor's dielectric", "series": ["perovskite SrTiO₃ with n times 1 Sr vacancy and 1 O vacancy, in the lowest arrangement found, stress-free: the share changes", "perovskite ATiO₃ with 1 A vacancy and 1 O vacancy in 8 formula units, in the lowest arrangement found, stress-free: A changes", "perovskite SrMO₃ with 1 Sr vacancy and 1 O vacancy in 8 formula units, in the lowest arrangement found, stress-free: M changes"], "method": "Plane-wave PAW DFT in VASP 6.6.1 (a patched build, r10), at 0 K and without spin, in a neutral periodic cell, Sr₇Ti₈O₂₃. It has a cutoff of 600 eV, mostly the GW potentials, a correction for Pulay stress, and 8 k-points, moved a quarter of a step off Γ. The learned potential PET-MAD relaxed all 2 distinct arrangements of the added and missing atoms. It then searched for distortions from 35 shaken starts, and PBEsol relaxed its lowest 2 minima and went on from the lowest. Each functional relaxed the atoms and the lattice itself, and went on downhill wherever a vibration at Γ was unstable, alone or with a strain, whose stiffness was taken from the learned potential. So only distortions with this cell's period were tried. Force constants are by central differences: along all 111 directions in PBEsol, and along the soft and polar ones (19 in r²SCAN+rVV10 and 19 in the LDA) in the others, with PBEsol's between the rest. Optical permittivities and Born charges are by perturbation theory, which VASP doesn't have for meta-GGAs. So each permittivity that is labelled r²SCAN+rVV10 has that functional's structure and forces, but PBEsol's optical part and Born charges on that structure. For fields of 1 MV/cm, the atoms are relaxed at fixed strain under the field's forces on their zero-field Born charges, with the symmetry that the field leaves. Gaps are on a finer mesh through Γ. A hybrid's is for the r²SCAN+rVV10 structure, as PBEsol's gap there plus the hybrid's change from it on a coarse mesh. The dielectric-dependent hybrid is PBE0 with its share of exact exchange set to 1 over PBEsol's mean optical permittivity there.", "definitions": "Permittivities are relative and at fixed strain, for one domain with classical ions at 0 K, and have no part from moving walls, hopping defects or carriers. a, b and c are the conventional axes of the ideal perovskite structure, as this cell deforms them. Where it shears them, values along a, b and c are along the three perpendicular directions that lie nearest to them. A mean is a third of the trace. A numerical range is for every force constant being 0.1 eV/Å² stiffer or softer, and a permittivity is given as over a value where a direction that carries a dipole is too flat to resolve. The permittivity between two fields is the change in electric displacement over the change in field, each applied to the relaxed cell. An axis's soft mode is the lowest transverse vibration that gives at least a tenth of the ions' permittivity along it, or else the one that gives most. Where several give about a tenth, a slight change in the forces can change which that is. A negative frequency is an imaginary one. A polar distortion is one that allows a polarisation which the ions on their ideal sites wouldn't, and may be only a dopant's off-centring. Shifts are from the nearest ideal sites, less the anions' mean shift. Their polarisation has no part from the electrons, and includes that of the atoms that move around a dopant or vacancy, which isn't ferroelectricity. Space groups hold within 0.012 Å, and coordinations are Hoppe's effective ones. A cell's framework is the bonds of the cations on Ti's sites, up to 1.3 times each one's mean length. The cell counts as its phase while it keeps most of the ideal framework's bonds, gains few others, and keeps roughly its shape, so it may be tilted, distorted, or rebuilt around a dopant.", "known_errors": ["Against measurements, where the first method is judged by marks that were set beforehand. In these checks alone, a cell with any polar distortion counts as having a 1/ε of 0, since none of the measured crystals is ferroelectric.", "1/ε of titanates and KTaO₃ at room temperature, in r²SCAN+rVV10, PBEsol and the LDA: 5 values are off by a mean 46%, 61% and 32%, or with signs −43%, −61% and −12% (mark 20%). That misses. Scored again afterwards, with each polar cell's own permittivity: 5 values are off by a mean 36%, 42% and 32%, or with signs −33%, −41% and −12%.", "1/ε of rutile, titanates and BaZrO₃ under 50 K, in r²SCAN+rVV10, PBEsol and the LDA: 6 values are off by a mean 32%, 49% and 31%, or with signs −27%, −49% and −2.7% (mark 20%). That misses.", "1/ε between undoped oxides or their axes, in r²SCAN+rVV10, PBEsol and the LDA: 20 changes are off by 23%, 24% and 26% of their mean size (mark 50%); the sign is right in 20, 20 and 20 of 20 (mark 80%). That passes. Scored again afterwards, with each polar cell's own permittivity: 20 changes are off by 24%, 26% and 26% of their mean size; the sign is right in 20, 19 and 20 of 20.", "1/ε with doping or alloying, in rutile, perovskites and MgO, where Al in rutile has only a sign, in r²SCAN+rVV10, PBEsol and the LDA: 7 changes are off by 132%, 122% and 136% of their mean size (mark 50%); the sign is right in 8, 5 and 7 of 10 (mark 80%). That misses. Scored again afterwards, with each polar cell's own permittivity: 7 changes are off by 62%, 72% and 63% of their mean size; the sign is right in 8, 6 and 7 of 10.", "Whether a crystal, alloy or strained film is ferroelectric when cold, in r²SCAN+rVV10, PBEsol and the LDA: it's right in 17, 15 and 17 of 19 (mark 80%). That passes.", "SrTiO₃'s permittivity between ±1 MV/cm at room temperature, from a fit that is probably extrapolated, and which of two directions in rutile a field lowers more, in r²SCAN+rVV10, PBEsol and the LDA: 1 value is off by 39%, 54% and 17%, or with signs 39%, 54% and 17% (mark 30%); the sign is right in 1, 1 and 1 of 1 (mark 100%). That misses.", "Undoped oxides' soft modes at room temperature, in r²SCAN+rVV10, PBEsol and the LDA: 11 values are off by a mean 17%, 27% and 15%, or with signs −14%, −27% and −9% (mark 15%). That misses.", "Undoped oxides' lattice constants at room temperature, in r²SCAN+rVV10, PBEsol and the LDA: 12 values are off by a mean 0.2%, 0.3% and 1.2%, or with signs −0.2%, −0.3% and −1.2% (mark 0.5%). That passes.", "Undoped oxides' optical permittivity, which for the first method is PBEsol's on its structure, in r²SCAN+rVV10, PBEsol and the LDA: 7 values are off by a mean 15%, 16% and 15%, or with signs 15%, 16% and 15% (mark 10%). That misses.", "Undoped oxides' gaps, mostly optical ones, in HSE06, the dielectric-dependent hybrid, r²SCAN+rVV10, PBEsol and the LDA: 18 values are off by a mean 8%, 6%, 29%, 42% and 40%, or with signs −2.6%, 3.0%, −29%, −42% and −40% (mark 10%); 11 changes are off by 38%, 20%, 38%, 48% and 43% of their mean size (mark 50%); the sign is right in 10, 11, 10, 9 and 10 of 11 (mark 80%). That passes.", "Undoped SrTiO₃ is slightly ferroelectric here in r²SCAN+rVV10 and PBEsol, but not in the LDA, so a change that undoes this can raise its permittivity. The real crystal isn't polar even when cold, because of its ions' quantum motion, which is left out here.", "A ferroelectric cell's permittivity is that of one frozen domain. So a dopant or strain that makes it more polar can lower it here, and yet raise it at room temperature, by bringing the Curie point nearer. No such permittivity has a check against measurements.", "A finer k-mesh moved a soft mode's force constant by up to 0.1 eV/Å² in rutile, anatase and SrTiO₃, which is about 3% of a permittivity of 100, and 30% of one of 1,000. Equivalent axes can differ by as much. Four cases were repeated whole on finer meshes, which moved their gaps by under 1%.", "In the first 63 repeats in Quantum ESPRESSO, with other potentials, PBEsol's 1/ε differed by a median 3%. Soft crystals differed more: KTaO₃'s permittivity was about 330 here and 2,500 there, and BaO's 109 and 75.", "A doped cell is one arrangement, and not an average over them. So the arrangement, and the cell's shape, can decide the sign of a change, and of a trend with the share.", "The learned potential slightly favours polar forms. Of the first 135 cells that were searched again from another seed, two ended lower, by 1 and 4 meV per formula unit. "], "doubts": ["Some of these results are doubtful; see the notes after them."], "static_permittivity_along_a_b_c": {"r²SCAN+rVV10": [90.2, 90.2, 201], "PBEsol": [82.9, 82.9, 238], "LDA": [84.9, 84.9, 311]}, "mean_static_permittivity": {"r²SCAN+rVV10": 127, "PBEsol": 135, "LDA": 160}, "principal_static_permittivities": {"r²SCAN+rVV10": [72.7, 102, 207], "PBEsol": [66.1, 94.9, 243], "LDA": [77.1, 92.6, 311]}, "optical_permittivity_along_a_b_c": {"PBEsol on the r²SCAN+rVV10 structure": [5.96, 5.96, 5.81], "PBEsol": [5.92, 5.92, 5.8], "LDA": [6.04, 6.04, 5.9]}, "along c (the most polarisable axis in PBEsol)": {"static_permittivity's_numerical_range": {"r²SCAN+rVV10": [184, 223], "PBEsol": [214, 270], "LDA": [270, 367]}, "permittivity_between_fields_of_±1_MV_per_cm": {"r²SCAN+rVV10": 165, "PBEsol": 168, "LDA": 135}, "polarisation_gained_in_each_field_uC_per_cm2": {"r²SCAN+rVV10": [20.9, 8.17], "PBEsol": [20.89, 8.77], "LDA": [11.85, 11.85]}, "energy_stored_in_each_field_J_per_cm3": {"r²SCAN+rVV10": [3.49, 3.34], "PBEsol": [3.61, 3.55], "LDA": [4.41, 4.41]}}, "soft_mode_along_a_b_c_per_cm": {"r²SCAN+rVV10": [196, 196, 89], "PBEsol": [188, 188, 81], "LDA": [138, 138, 71]}, "its_share_of_the_ions'_permittivity": {"r²SCAN+rVV10": [0.19, 0.19, 0.81], "PBEsol": [0.16, 0.16, 0.87], "LDA": [0.12, 0.12, 0.92]}, "the_cell's_lowest_and_highest_optical_vibration_per_cm": {"PBEsol": [36, 899]}, "gap_eV": {"r²SCAN+rVV10": 2.39, "PBEsol": 1.99, "LDA": 1.92, "HSE06": 3.52, "dielectric-dependent hybrid": 3.52}, "dielectric-dependent_hybrid's_share_of_exact_exchange": 0.169, "space_group": {"r²SCAN+rVV10": "Cm, with a polar distortion", "PBEsol": "Cm, with a polar distortion", "LDA": "Amm2, whose arrangement is itself polar"}, "a_b_c_A": {"r²SCAN+rVV10": [3.887, 3.887, 3.894], "PBEsol": [3.884, 3.884, 3.887], "LDA": [3.846, 3.846, 3.85]}, "angles_deg": {"r²SCAN+rVV10": [90.0, 90.0, 90.0], "PBEsol": [90.0, 90.0, 90.0], "LDA": [90.0, 90.0, 90.0]}, "volume_per_formula_unit_A3": {"r²SCAN+rVV10": 58.84, "PBEsol": 58.63, "LDA": 56.95}, "mean_polar_shift_of_Ti_along_a_b_c_A": {"r²SCAN+rVV10": [-0.063, -0.063, -0.026], "PBEsol": [-0.071, -0.071, -0.025], "LDA": [-0.055, -0.055, 0.0]}, "polarisation_of_the_ions'_shifts_by_formal_charges_uC_per_cm2": {"r²SCAN+rVV10": 14.3, "PBEsol": 16.2, "LDA": 13.0}, "mean_angle_at_the_anions_that_join_octahedra_deg": {"r²SCAN+rVV10": 169.7, "PBEsol": 169.2, "LDA": 169.7}, "what_explains_them_in_r²SCAN+rVV10": {"by_element": {"Sr": {"mean_bond_A": 2.71, "shortest_bond_A": 2.565, "coordination": 10.9, "largest_shift_A": 0.18, "mean_PBEsol_born_charge_along_a_b_c_e": [2.48, 2.48, 2.59]}, "Ti": {"mean_bond_A": 1.931, "shortest_bond_A": 1.802, "coordination": 5.5, "largest_shift_A": 0.15, "mean_PBEsol_born_charge_along_a_b_c_e": [6.79, 6.79, 6.39]}, "O": {"largest_shift_A": 0.27, "mean_PBEsol_born_charge_along_a_b_c_e": [-3.12, -3.12, -3.01]}}, "framework's_bonds": {"ideal": 46, "lost": 0, "new": 0}, "cations_on_the_sites_beside_each_anion_vacancy": ["Ti Ti"], "valence_edge": {"over_the_mean_potential_at_the_oxygen_cores_eV": 122.37, "elements'_shares": {"O": 0.99}}, "conduction_edge": {"over_the_mean_potential_at_the_oxygen_cores_eV": 124.76, "elements'_shares": {"Ti": 0.94}}}, "changes": {"from": "perovskite SrTiO₃, stress-free", "1000 over the mean static permittivity": {"r²SCAN+rVV10": 6.4, "PBEsol": 4.3, "LDA": 4.7, "methods_agree_on_the_sign": "yes"}, "the permittivity between fields of ±1 MV/cm along the most polarisable axis": {"r²SCAN+rVV10": -74.0, "PBEsol": -99.0, "LDA": -60.0, "methods_agree_on_the_sign": "yes"}, "the gap, in eV": {"r²SCAN+rVV10": 0.01, "PBEsol": -0.13, "LDA": -0.06, "HSE06": 0.03, "dielectric-dependent hybrid": 0.1, "methods_agree_on_the_sign": "no"}}, "r²SCAN+rVV10_structure": {"cell_A": [[7.775, -0.001, 0.003], [-0.001, 7.775, 0.003], [0.003, 0.003, 7.787]], "fractional_positions": {"Sr": "0.9805 0.0027 0.9987; 0.9884 0.0060 0.4992; 0.9914 0.4914 0.9986; 0.9903 0.4903 0.4989; 0.5077 0.0077 0.4989; 0.5027 0.4805 0.9987; 0.5060 0.4884 0.4992", "Ti": "0.2485 0.2396 0.2470; 0.2478 0.2402 0.7442; 0.2505 0.7505 0.2319; 0.2508 0.7508 0.7688; 0.7421 0.2421 0.2454; 0.7412 0.2412 0.7534; 0.7396 0.7485 0.2470; 0.7402 0.7478 0.7442", "O": "0.2463 0.2614 0.0021; 0.0034 0.2518 0.2503; 0.2492 0.9959 0.2824; 0.2512 0.2584 0.5016; 0.0035 0.2515 0.7527; 0.2487 0.9951 0.7180; 0.2466 0.7466 0.0005; 0.0118 0.7532 0.2686; 0.2532 0.5118 0.2686; 0.0117 0.7528 0.7333; 0.2528 0.5117 0.7333; 0.7581 0.2581 0.0010; 0.5013 0.2588 0.2558; 0.7588 0.0013 0.2558; 0.7521 0.2521 0.5014; 0.5011 0.2586 0.7467; 0.7586 0.0011 0.7467; 0.7614 0.7463 0.0021; 0.4959 0.7492 0.2824; 0.7518 0.5034 0.2503; 0.7584 0.7512 0.5016; 0.4951 0.7487 0.7180; 0.7515 0.5035 0.7527"}}, "notes_on_the_results": {"doubts": ["The cell has a polar distortion in r²SCAN+rVV10 and PBEsol but not in the LDA, so their static permittivities may lie on opposite sides of a polar instability.", "In r²SCAN+rVV10 and PBEsol a field of 1 MV/cm seems to switch the cell to another polarisation or form, which may even lie slightly lower, so the permittivity between the fields includes that jump, and may not be reversible.", "In r²SCAN+rVV10, PBEsol and the LDA the cell is polar, so its permittivity may be a frozen ferroelectric's, and far from that at room temperature."]}, "run_times": ["a search with the learned potential PET-MAD, 3 runs (20 to 38 atoms): 63 to 157 s each on 16 vCPUs (AMD EPYC, Intel Xeon).", "PBEsol relaxation in VASP, 3 runs (38 atoms): 257 to 645 s each on 32 vCPUs (AMD EPYC, Intel Xeon).", "PBEsol forces on displaced atoms in VASP, 7 runs (38 atoms): 998 to 2,036 s each on 32 vCPUs (AMD EPYC, Intel Xeon).", "r²SCAN+rVV10 relaxation in VASP (38 atoms): 1,467 s on 32 vCPUs (AMD EPYC).", "PBEsol permittivity and Born charges by perturbation theory in VASP, 2 runs (38 atoms): 1,346 to 1,349 s each on 32 vCPUs (AMD EPYC).", "r²SCAN+rVV10 forces on displaced atoms in VASP, 5 runs (38 atoms): 907 to 1,394 s each on 32 vCPUs (AMD EPYC, Intel Xeon).", "r²SCAN+rVV10 relaxation under constant forces in VASP, 5 runs (38 atoms): 858 to 1,468 s each on 32 vCPUs (AMD EPYC, Intel Xeon).", "r²SCAN+rVV10 levels on a fine mesh in VASP (38 atoms): 855 s on 32 vCPUs (Intel Xeon).", "PBEsol relaxation under constant forces in VASP, 2 runs (38 atoms): 246 to 718 s each on 32 vCPUs (AMD EPYC, Intel Xeon).", "PBEsol levels on a fine mesh in VASP, 2 runs (38 atoms): 322 to 673 s each on 32 vCPUs (AMD EPYC, Intel Xeon).", "LDA relaxation in VASP (38 atoms): 767 s on 32 vCPUs (AMD EPYC).", "LDA forces on displaced atoms in VASP (38 atoms): 1,184 s on 32 vCPUs (AMD EPYC).", "LDA permittivity and Born charges by perturbation theory in VASP (38 atoms): 1,379 s on 32 vCPUs (AMD EPYC).", "LDA relaxation under constant forces in VASP (38 atoms): 624 s on 32 vCPUs (AMD EPYC).", "LDA levels on a fine mesh in VASP (38 atoms): 523 s on 32 vCPUs (AMD EPYC).", "HSE06 single point in VASP, 3 runs (20 to 38 atoms): 371 to 1,029 s each on 32 vCPUs (AMD EPYC).", "dielectric-dependent hybrid single point in VASP (38 atoms): 1,287 s on 32 vCPUs (AMD EPYC).", "PBEsol relaxation in VASP, 6 runs (20 to 24 atoms): 125 to 577 s each on 16 vCPUs (AMD EPYC, Intel Xeon).", "PBEsol forces on displaced atoms in VASP, 10 runs (20 to 24 atoms): 512 to 1,289 s each on 16 vCPUs (AMD EPYC, Intel Xeon).", "r²SCAN+rVV10 relaxation in VASP, 3 runs (20 to 24 atoms): 293 to 1,492 s each on 16 vCPUs (AMD EPYC).", "PBEsol permittivity and Born charges by perturbation theory in VASP, 2 runs (20 to 24 atoms): 1,226 to 1,308 s each on 16 vCPUs (AMD EPYC).", "r²SCAN+rVV10 forces on displaced atoms in VASP, 5 runs (20 to 24 atoms): 593 to 840 s each on 16 vCPUs (AMD EPYC, Intel Xeon).", "LDA relaxation in VASP, 2 runs (20 to 24 atoms): 856 to 877 s each on 16 vCPUs (AMD EPYC).", "LDA forces on displaced atoms in VASP, 3 runs (20 to 24 atoms): 135 to 312 s each on 16 vCPUs (AMD EPYC, Intel Xeon).", "PBEsol levels on a fine mesh in VASP, 2 runs (20 to 24 atoms): 176 to 295 s each on 16 vCPUs (AMD EPYC)."]}